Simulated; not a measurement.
{"formula": "VOCl", "space_group": "Pmmn", "property": "relaxed structure and ground state", "method": {"name": "rev-vdW-DF2", "program": "VASP 6.6.1", "in_general": "The crystal is relaxed with density functional theory in VASP, a plane-wave PAW code, using rev-vdW-DF2, a nonlocal van der Waals functional, with spin. DFT starts from a learned potential's guess (PET-MAD or PET-OMat) where that lies near the starting structure, and from the starting structure too where the guess goes far. A few collinear magnetic orders are tried wherever a moment survives, and the relaxation keeps the starting symmetry unless such an order lowers it. All this is at 0 K, for perfectly ordered crystals, without zero-point energy, spin–orbit coupling or a Hubbard U. VASP gives the energies, forces and stresses, and our own optimiser moves the atoms and the cell, with the stress corrected for the finite cutoff.", "caveats": ["This functional's exchange is a GGA's, which makes a magnetic insulator's gap far too narrow, or closes it. In our test rev-vdW-DF2 gave NiCl₂ 1.0 eV, where HSE06 gave 4.2.", "The ground state's runs didn't search the filling of the open d or f shell, so a state of lower energy, perhaps with a gap, may have been missed."]}, "notes": ["This functional's exchange is a GGA's, which makes a magnetic insulator's gap far too narrow, or closes it. In our test rev-vdW-DF2 gave NiCl₂ 1.0 eV, where HSE06 gave 4.2."], "values": {"volume_Å3_per_atom": 16.13, "density_g_per_cm3": 3.51, "formation_energy_eV_per_atom": -1.954, "band_gap_eV": 0.0, "magnetic_order": "antiferromagnetic", "net_spin_moment_μB_per_formula_unit": 0.0, "largest_atomic_spin_moment_μB": 1.45}, "structure": {"origin_choice": 2, "cell": {"a": 3.267, "b": 3.746, "c": 7.909}, "sites": [["V", "2a", 0.25, 0.25, 0.1163], ["O", "2b", 0.25, 0.75, 0.0533], ["Cl", "2b", 0.25, 0.75, 0.6704]], "relaxed_in": "rev-vdW-DF2", "starting_structure": "a measured one from the Crystallography Open Database", "before_relaxation": {"space_group": "Pmmn", "origin_choice": 2, "cell": {"a": 3.3, "b": 3.78, "c": 7.91}, "sites": [["V", "2a", 0.25, 0.25, 0.1148], ["O", "2b", 0.25, 0.75, 0.0458], ["Cl", "2b", 0.25, 0.75, 0.6721]]}}, "measured": ["Measured at an unlisted temperature: a = 3.300 Å, b = 3.780 Å and c = 7.910 Å (Haase and Brauer, Acta Crystallographica B 31, 2521, 1975; COD 2106692). The relaxed volume is 1.9% smaller. In the measured cell, the relaxed fractional coordinates put every atom within 0.06 Å of its measured place."], "notes_on_the_results": {"notes": ["Relaxed VOCl: space group Pmmn, 6 atoms in the primitive cell, 16.13 Å³ per atom, 3.51 g/cm³", "Neighbours: V has 4 O (2 at 1.94 and 2 at 2.11 Å) and 2 Cl at 2.35 Å [VO₄Cl₂ octahedron, angles 81 to 101°]. O has 4 V (2 at 1.94 and 2 at 2.11 Å). Cl has 2 V at 2.35 Å (88° apart). The shortest V–V distance is 3.09 Å.", "The strongest bonds, judged by their lengths, form layers, and the shortest contact between those is Cl–Cl at 3.67 Å.", "DFT ends in this structure both from the starting structure and from a learned potential's guess.", "Formation energy: −1.954 eV per atom, from bcc V (space group Im-3m), O₂ molecules and Cl₂ molecules.", "Magnetism: antiferromagnetic, with no net moment. Spins are opposed in 1/4 of the V–V pairs at 3.09 Å and in half at 3.27 Å. The spins form (102) layers 2.5 Å apart, two up and two down. The pairs that O bridges at over 140° are V–O–V at 3.75 Å (150°), all parallel. The moments within atomic spheres, whose radii are about 0.4 of each atom's shortest bond and so grow with it, are V ±1.44, O ±0.03 μB.", "This is the lowest state found from nine collinear starts. On the structure relaxed from parallel spins, rougher runs with fewer k-points give the states these energies in meV per V, by the share of V–V pairs that are opposed: parallel, 0; none at 3.09 Å, none at 3.74 Å and all at 6.51 Å, +1.0; this order (1/4 at 3.09 Å, none at 3.74 Å and 3/4 at 6.51 Å), +3.6; all at 3.09 Å, none at 3.74 Å and none at 6.51 Å, +14.9; half at 3.09 Å, all at 3.74 Å and half at 6.51 Å, +65. With each relaxed and with the full k-points, this state lies 6.8 meV per V below parallel spins. The list leaves out further states, from +15.4 up.", "This order strains the crystal by up to 0.2% and shifts atoms by up to 0.06 Å, which is averaged out in the structure above. Before that averaging, half of V has 4 O (2 at 1.94, 1 at 2.09 and 1 at 2.11 Å) and half has 4 O (2 at 1.94, 1 at 2.12 and 1 at 2.14 Å).", "Band gap (rev-vdW-DF2): none, so it is a metal. The density of states at the Fermi level, averaged over about 0.1 eV, is 0.67 per eV per atom."]}, "run_times": {"this_calculation": ["VASP, rev-vdW-DF2 single point, 11 runs (light settings): from 29 s (6 atoms, 48 k-points, spin-polarised) to 2.4 min (12 atoms, 64 k-points, spin-polarised) on 16 vCPUs, summing to 15 min.", "VASP, rev-vdW-DF2 single point, 2 runs (24 atoms, 32 k-points, spin-polarised, light settings): 3.2 to 4.8 min each on 32 vCPUs (AMD EPYC).", "The learned potential PET-OMat, finite-difference Hessian to precondition DFT's relaxation, 10 runs: from 8 s to 10 s (both of those: 12 atoms) on 4 vCPUs (AMD EPYC), summing to 92 s.", "VASP, rev-vdW-DF2 relaxation, 8 runs (spin-polarised): from 3.1 min (6 atoms, 80 k-points, 5 steps) to 33 min (12 atoms, 256 k-points, 7 steps) on 16 vCPUs (AMD EPYC), summing to 2.0 h.", "VASP, rev-vdW-DF2 relaxation, 2 runs (24 atoms, spin-polarised): 29 min (128 k-points, 4 steps) and 43 min (56 k-points, 8 steps) on 32 vCPUs (AMD EPYC).", "VASP, rev-vdW-DF2 single point with band energies (24 atoms, 128 k-points, bands at 116 k-points, spin-polarised): 41 min on 32 vCPUs (AMD EPYC).", "Together these used 101 vCPU-hours."]}}